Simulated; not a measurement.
{"formula": "CaZn2P2", "space_group": "P-3m1", "property": "relaxed structure and ground state", "method": {"name": "BLYP", "program": "dft", "in_general": "The crystal is relaxed with density functional theory in a plane-wave PAW code, using BLYP, a GGA functional, with spin. DFT starts from a learned potential's guess (PET-MAD or PET-OMat) where that lies near the starting structure, and from the starting structure too where the guess goes far. A few collinear magnetic orders are tried wherever a moment survives, and the relaxation keeps the starting symmetry unless such an order lowers it. All this is at 0 K, for perfectly ordered crystals, without zero-point energy, spin–orbit coupling, a Hubbard U or long-range dispersion forces."}, "structure": {"cell": {"a": 4.111, "c": 6.984}, "sites": [["Ca", "1a", 0, 0, 0], ["Zn", "2d", "1/3", "2/3", 0.3627], ["P", "2d", "1/3", "2/3", 0.7381]], "relaxed_in": "BLYP", "starting_structure": "a measured one from the Crystallography Open Database", "before_relaxation": {"space_group": "P-3m1", "cell": {"a": 4.038, "c": 6.836}, "sites": [["Ca", "1a", 0, 0, 0], ["Zn", "2d", "1/3", "2/3", 0.3682], ["P", "2d", "1/3", "2/3", 0.7394]]}}, "values": {"volume_Å3_per_atom": 20.44, "density_g_per_cm3": 3.78, "formation_energy_eV_per_atom": -0.754, "band_gap_eV": 0.81, "least_direct_gap_eV": 0.81, "magnetic_order": "none"}, "measured": ["Measured at an unlisted temperature: a = 4.038 Å and c = 6.836 Å (Zeitschrift für Naturforschung B 32, 753, 1977; COD 7221217). The relaxed volume is 5.9% larger. In the measured cell, the relaxed fractional coordinates put every atom within 0.04 Å of its measured place."], "notes_on_the_results": {"notes": ["Relaxed CaZn₂P₂: space group P-3m1, 5 atoms in the primitive cell, 20.44 Å³ per atom, 3.78 g/cm³", "Neighbours: Ca has 6 P at 3.00 Å [CaP₆ octahedron, angles 87 to 93°]. Zn has 4 P (3 at 2.48 and 1 at 2.62 Å) and 3 Zn at 3.05 Å [ZnP₄ tetrahedron]. P has 4 Zn (3 at 2.48 and 1 at 2.62 Å) and 3 Ca at 3.00 Å. The shortest Ca–Zn distance is 3.47 Å.", "Formation energy: −0.754 eV per atom, from fcc Ca (space group Fm-3m), hcp Zn (space group P6_3/mmc) and black P (space group Cmce; measured enthalpies usually start from red P or else from white P, which lies higher).", "Magnetism: no moments survive from a start with parallel spins.", "Band gap (BLYP): 0.81 eV, direct, at Γ."]}, "run_times": {"this_calculation": ["BLYP single point, 3 runs (5 atoms): from 4 s (144 k-points, spin-polarised) to 4 s (450 k-points) on 4 vCPUs (AMD EPYC), summing to 12 s.", "BLYP relaxation (5 atoms, 243 k-points, 6 steps): 5 s on 4 vCPUs (AMD EPYC).", "BLYP single point with band energies, 2 runs (5 atoms, 288 k-points): 3 s (bands at 4 k-points) and 5 s (bands at 173 k-points) on 4 vCPUs (AMD EPYC).", "Together these used 1.7 vCPU-minutes."]}}